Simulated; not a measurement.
{"formula": "Ca3Zn3Al8", "space_group": "Immm", "property": "orbital make-up of the electronic states", "method": {"name": "r²SCAN, with Löwdin's projections of the states", "program": "our DFT code", "known_error": "In our tests on 61 crystals, our DFT code and VASP agreed within 0.05 eV on a centre and 1 point on a share nine times in ten, but another choice of orbitals often changes a share by 10 to 60% of itself, and typically moves a centre by 0.1 eV, or by 0.3 for an early metal's d and 0.7 for a metal's p."}, "notes": ["Our DFT code projects the states on free atoms' orbitals, made orthogonal by Löwdin's method, and our own script averages over energy, so counts and shares are approximate.", "A shell's centre is the mean energy of the middle 80% of its filled states, over all its element's atoms, and its marks are the means around their 10% and 90% points. Its count includes its share of the bonds, so a formally empty shell has one too.", "In our tests against measurement (in arXiv:1505.05245 and arXiv:2007.11150), r²SCAN put the d states of Zn and Cd 1.6 to 3.2 eV too high.", "Energies are from the Fermi level, and states are counted down to −17 eV. A shell may have gaps between its marks, so its centre is a mean and needn't be a level. Weight in a distant band can pull a mark far out, and the centre too.", "Densities of states are of both spins, and are converged to about 5%, except beside narrow peaks and in dips. Those at the Fermi level are averaged over about 0.1 eV, so beside a steep edge they take in its tail.", "The rest of the states lies in shells that aren't named, such as most elements' outer s, or in no orbital, as between the atoms. Most metals' empty p shells aren't projected on, so their neighbours' counts and shares take in part of that weight.", "The empty d shell of Ca is projected on for the shares, and not for the counts.", "The d shell of Ca is wide enough to take in part of the neighbours' states, so its weight at the Fermi level can be too high."], "structure": {"cell": {"a": 4.378, "b": 10.063, "c": 12.44}, "sites": [["Ca", "2a", 0, 0, 0], ["Ca", "4i", 0, 0, 0.3065], ["Zn", "2d", 0.5, 0, 0.5], ["Zn", "4h", 0, 0.2004, 0.5], ["Al", "8l", 0, 0.283, 0.1318], ["Al", "8l", 0, 0.367, 0.3414]], "relaxed_in": "r²SCAN", "starting_structure": "a calculated one from the Alexandria database"}, "values": {"filled_shells": {"Zn 3d": {"electrons_per_atom": 9.9, "centre_eV": -7.81, "lower_mark_eV": -8.1, "upper_mark_eV": -7.4}, "Al 3p": {"electrons_per_atom": 2.6, "centre_eV": -3.09, "lower_mark_eV": -7.1, "upper_mark_eV": -0.8}}, "states_at_the_fermi_level_per_eV_per_atom": 0.33, "mean_states_per_eV_per_atom_in_ranges_from_the_fermi_level": {"−1.5 to 0 eV": 0.36, "−0.3 to 0 eV": 0.34, "0 to 0.3 eV": 0.32, "0 to 1.5 eV": 0.34}, "shares_at_the_fermi_level_percent": {"Al 3p": 44, "Ca 3d": 28, "Zn 3d": 1, "the rest": 27}, "states_at_the_fermi_level_per_eV_per_atom_of_its_element": {"Ca 3d": 0.43, "Zn 3d": 0.012, "Al 3p": 0.26}}, "ground_state": {"method": "r²SCAN", "program": "our DFT code", "energy_above_hull_meV_per_atom": 86, "magnetic_order": "none"}, "notes_on_the_results": {"notes": ["Within 1.5 eV of the Fermi level the density of states, per eV and atom and averaged over about 0.1 eV, is highest (0.47) at −1.40 eV. Within 1.5 eV of the Fermi level it is lowest (0.30) at +0.30 eV."]}, "run_times": {"this_property": ["Our DFT code, r²SCAN single point with density of states, 2 runs (14 atoms, 9×9×9 k-mesh, 16×16×16 k-mesh for the density of states): 70 to 73 s each on 16 vCPUs (AMD EPYC).", "Of these, the runs added for the analysis of the shells (methods run: r²SCAN) used 19 vCPU-minutes.", "Of these, the runs added for the analysis of the Fermi level (methods run: r²SCAN) used 19 vCPU-minutes.", "A calculation may also rest on runs that weren't added for it."]}}